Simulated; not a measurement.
{"formula": "YScSi4CN6", "space_group": "P6_3mc", "property": "effective masses", "method": {"name": "r²SCAN without spin–orbit coupling or phonons, as the bare bands' conductivity masses, averaged over each edge's carriers at 300 K", "program": "The DFT code and BoltzTraP2 26.3.1", "known_error": "In our tests against HSE06 with spin–orbit coupling, r²SCAN's mean masses were 8% off for the electrons of 12 semiconductors and 13% off for the holes of nine, which were mostly too light."}, "notes": ["A carrier's mass is the harmonic mean over directions.", "The distance to the next band is the least at one k-point, among the states within 0.1 eV of the edge.", "The remaining notes are on the crystal's structure and ground state.", "The gap in r²SCAN is typically 20 to 30% too narrow, by our tests."], "values": {"electron_mass_mₑ": 1.2, "electron_masses_by_direction_mₑ": {"in the ab plane": 1.3, "along c": 0.95}, "electron_density_of_states_mass_mₑ": 2.2, "effective_density_of_conduction_states_at_300_K_per_cm3": 8.3e+19, "conduction_bottom_at": "Γ", "distance_to_the_next_conduction_band_eV": 0.0, "hole_mass_mₑ": 0.76, "hole_masses_by_direction_mₑ": {"in the ab plane": 0.54, "along c": 4.0}, "hole_density_of_states_mass_mₑ": 0.99, "effective_density_of_valence_states_at_300_K_per_cm3": 2.5e+19, "valence_top_at": "Γ", "distance_to_the_next_valence_band_eV": 0.0}, "structure": {"cell": {"a": 5.858, "c": 9.842}, "sites": [["Y", "2b", "1/3", "2/3", 0], ["Sc", "2b", "1/3", "2/3", 0.3353], ["Si", "2a", 0, 0, 0.3983], ["Si", "6c", 0.1692, 0.8308, 0.6388], ["C", "2a", 0, 0, 0.2106], ["N", "6c", 0.1587, 0.8413, 0.4619], ["N", "6c", 0.4979, 0.5021, 0.6849]], "relaxed_in": "r²SCAN", "starting_structure": "a calculated one from the Open Quantum Materials Database"}, "ground_state": {"method": "r²SCAN", "program": "dft", "energy_above_hull_meV_per_atom": 36, "magnetic_order": "none"}, "notes_on_the_results": {"notes": ["Two bands meet at the conduction bottom."]}, "run_times": {"this_property": ["r²SCAN single point with band energies, 2 runs (26 atoms, 48 k-points): 16 s (bands at 1 k-point) and 25 s (bands at 24 k-points) on 4 vCPUs (AMD EPYC).", "r²SCAN single point with band energies, 4 runs (26 atoms, 48 k-points): from 18 s (bands at 88 k-points) to 37 s (bands at 320 k-points) on 16 vCPUs (AMD EPYC), summing to 1.8 min.", "BoltzTraP2, band interpolation and Boltzmann transport (26 atoms, 7 bands, 151 irreducible k-points): 4 s on 4 vCPUs (AMD EPYC).", "Together these used 32 vCPU-minutes."]}}